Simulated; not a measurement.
{"formula": "Ba2SeS6", "space_group": "P-1", "property": "electronic permittivity and Born charges", "method": {"name": "HSE06 perturbation theory, with the ions held, on the structure from r²SCAN+rVV10", "program": "dft", "known_error": "In our tests of HSE06 on 19 crystals without moments, the electronic permittivity was typically 2% from the measured one, and at worst 35% too low."}, "notes": ["The indices and the reflectance, at normal incidence, hold well below the gap and above the vibrations, and the polarisability is by Clausius and Mossotti's relation. A single permittivity is a mean over directions, and the single index and the reflectance follow from the mean electronic permittivity. The principal indices are listed lowest first, and the birefringence is their spread.", "Tensors have x along a and y in the plane of a and b, and a Born tensor is that of the atom at its site's listed position, with a row for each direction of the field. An element's sites are numbered in the structure's order.", "The structure's stability wasn't tested in HSE06.", "The remaining notes are on the crystal's structure and ground state.", "The gap in r²SCAN+rVV10 is typically 20 to 30% too narrow, by our tests."], "caution": "Some of these results are doubtful; see the notes after them.", "structure": {"cell": {"a": 6.223, "b": 8.821, "c": 9.433, "alpha": 76.45, "beta": 87.3, "gamma": 80.09}, "sites": [["Ba", "2i", 0.2417, 0.2675, 0.0416], ["Ba", "2i", 0.2467, 0.7614, 0.5651], ["Se", "2i", 0.3657, 0.8537, 0.1842], ["S", "2i", 0.0192, 0.5, 0.2444], ["S", "2i", 0.1949, 0.8667, 0.9771], ["S", "2i", 0.2428, 0.2635, 0.5337], ["S", "2i", 0.2654, 0.1131, 0.3908], ["S", "2i", 0.2657, 0.4841, 0.3862], ["S", "2i", 0.2954, 0.6598, 0.905]], "relaxed_in": "r²SCAN+rVV10", "starting_structure": "a calculated one from the Alexandria database"}, "values": {"electronic_permittivity": 5.06, "refractive_index": 2.25, "principal_refractive_indices": [2.066, 2.213, 2.452], "birefringence": 0.386, "reflectance_below_the_gap": 0.148, "electronic_polarisability_Å3_per_formula_unit": 34.0, "electronic_permittivity_tensor": [[4.56, 0.27, 0.5], [0.27, 5.5, 0.48], [0.5, 0.48, 5.11]], "born_charges_e": [{"site": "Ba1", "mean": 2.76, "tensor": [[3.2, -0.16, -0.08], [-0.16, 2.65, -0.14], [0.01, 0.17, 2.42]]}, {"site": "Ba2", "mean": 2.79, "tensor": [[3.25, 0.27, -0.09], [0.28, 2.27, 0.17], [-0.1, -0.14, 2.83]]}, {"site": "Se", "mean": -1.25, "tensor": [[-0.79, -0.08, 0.22], [-0.15, -1.55, -0.39], [0.25, -0.05, -1.42]]}, {"site": "S1", "mean": -1.03, "tensor": [[-0.97, 0.31, 0.18], [0.52, -0.85, 0.33], [0.08, 0.05, -1.27]]}, {"site": "S2", "mean": -0.14, "tensor": [[-0.79, -0.1, 0.15], [-0.09, 0.29, 0.82], [-0.02, 0.72, 0.09]]}, {"site": "S3", "mean": -0.4, "tensor": [[-0.78, -0.03, -0.3], [-0.21, 0.11, 0.53], [-0.03, 0.42, -0.52]]}, {"site": "S4", "mean": -1.05, "tensor": [[-1.3, -0.08, 0.12], [-0.06, -1.05, 0.15], [0.1, 0.65, -0.8]]}, {"site": "S5", "mean": -0.14, "tensor": [[-0.37, 0.08, -0.06], [-0.21, -0.17, -0.98], [-0.32, -0.97, 0.11]]}, {"site": "S6", "mean": -1.54, "tensor": [[-1.45, -0.21, -0.13], [0.07, -1.71, -0.48], [0.03, -0.85, -1.45]]}]}, "ground_state": {"method": "r²SCAN+rVV10", "program": "dft", "energy_above_hull_meV_per_atom": 109, "magnetic_order": "none"}, "notes_on_the_results": {"notes": ["Where the gap without exact exchange is narrow or closed, as it is here, HSE06's electronic permittivity can be far off."]}, "run_times": {"this_property": ["HSE06 single point (18 atoms, 24 k-points): 41 s on 16 vCPUs (Intel Xeon).", "HSE06 DFPT permittivity and Born charges with their ground state (18 atoms, 24 k-points, further k-points of its own for the field's response): 4.4 min on 32 vCPUs (Intel Xeon).", "Together these used 2.5 vCPU-hours."]}}